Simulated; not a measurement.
{"property": "XPS core-level shifts at a defect", "host": "α-Al₂O₃", "formula": "Al2O3", "space_group": "R-3c", "defect": "Hf on a site of Al next to Zr on a site of Al", "symbol": "Hf_Al–Zr_Al(0)", "charge": 0, "series": ["Core-level shifts of Hf in α-Al₂O₃", "Core-level shifts of Zr in α-Al₂O₃", "Core-level shifts of the host's atoms around a guest on a site of Al next to Zr on a site of Al in α-Al₂O₃"], "method": "Every value is calculated by DFT, and not measured, in the plane-wave PAW program VASP 6.6.1. The cell has 190 sites, on a lattice from r²SCAN in our DFT code, with one mean-value k-point, a cutoff of 410 eV and the PAW files Al_GW, Hf_sv_GW, O and Zr_sv. The start is the lowest state of this charge in an earlier search of many sites, shapes and spins, in r²SCAN and HSE06. Its relaxation is in the meta-GGA r²SCAN, as a closed shell. That state's bonds, charges and core levels are used to choose at most three atoms, within 5.5 Å of the defect. On that structure, r²SCAN, the screened hybrid HSE06 and the GGA PBEsol give each one's binding energy as the difference of two total energies (ΔSCF), without and with a whole core hole. Its electron leaves the cell, the valence electrons relax, and the atoms and the other core electrons are held. The hole has no spin, and there is no spin–orbit coupling. Such an energy holds a constant of the PAW file, so only its shift is given, from a reference in the same supercell. Our own code aligns each cell with the perfect one by its far atoms' core levels, and takes out the potential of a charged defect's images, as Kumagai and Oba's point charges (Phys. Rev. B 89, 195205) in the crystal's calculated static permittivity. Bader charges are from critic2, with the smooth valence density summed in the whole density's basins, so they can differ from all-electron ones. The warm-ups start from neutral atoms' density, which in a charged cell draws a harmless warning from VASP's mixer (BRMIX).", "definitions": "A positive shift is to a higher binding energy. It's that between two peaks of one sample, with one Fermi level, in the limit of few defects. A defect that moves the Fermi level also moves all the peaks together, which isn't counted. A charged defect's own potential is counted, with no screening by free carriers or by a nearby defect of the other sign. The initial-state part is from the Kohn–Sham core level in the ground state, and the screening part is the rest, which is negative where the electrons screen the hole better than at the reference. The final state is the one that an SCF with a closed shell reached, and there are no satellites, widths or intensities. Few atoms lie beside a dilute defect, so a shift doesn't show that its peak could be seen. A small v is a vacancy.", "lab_check": "This method missed its lab check, whose mark was a mean miss of 25%. On 36 shifts of a host's atom with one or two known bonds changed, r²SCAN's mean miss was 0.63 eV, or 56% of the measured shifts' mean size (59% in HSE06 and 52% in PBEsol). Of the 34 that were measured at 0.3 eV or more, it gave 33 the right sign and 1 almost no shift, but it gave the smaller shift of Si–H in silicon the wrong sign. All are lines of O, C, Si, Ge or As, so no metal's line was checked, and none was measured at a lone defect in a bulk crystal. They are of the same bond at a surface, at an interface or in a film, where its strain, screening and charge differ. Our shift was too large in 13 of the 14 where our defect was charged (mostly O–H), and too small in 15 of the 22 where it was neutral. On 6 shifts between two forms of a guest, mostly in heavily doped or implanted samples, r²SCAN's mean miss was 2.55 eV (89%), with every sign right. Most of that miss is from two shifts in SiO₂ between forms of opposite charge, which it made about 2.5 times too large.", "known_error": "In our tests in r²SCAN, a cell about twice as large moved 35 shifts at 16 charged defects by a mean 0.02 eV (1.5% of their mean size) and at most 0.08, and 12 shifts at 6 neutral ones by a mean 0.04 eV (6%) and at most 0.15, at a deep defect in silicon. A cutoff of 600 eV with harder PAW files for the light elements moved 20 shifts by a mean 0.01 eV (0.7%). Like atoms' core levels in the perfect cells differ by up to 0.04 eV, and mostly by under 0.01, so a shift of under 0.1 eV means little. Searching 61 defects again, with three times the random moves, found a lower state at 7 of their 183 stable charges (4%).", "notes": ["In our tests on a few gas molecules, this PAW file for Hf, with its frozen core, made Hf 4f shifts from the HfO₂ molecule's line about 0.3 eV (19%) larger than all-electron ΔSCF's in PySCF."], "lines": [{"line": "Hf 4f", "atom": "Hf1", "which": "the defect's own Hf", "neighbours_in_r²SCAN": "6 O at 2.06 to 2.15 Å and 1 Zr at 2.60 Å", "Bader_charge_in_r²SCAN_e": 2.13, "against": "the line of Hf_Al(+1) in the same crystal", "note": "With the hole the far atoms feel only part of the charge that they do of a hole in the perfect crystal (72% in r²SCAN, 70% in HSE06 and 73% in PBEsol). So some charge may have fallen towards that hole, or another final state may lie close by, and this shift is less sure.", "shift_eV": {"r²SCAN": -2.85, "HSE06": -2.93, "PBEsol": -2.59}, "agreement_between_methods": "The three methods agree on the sign. They span 0.34 eV, or 12% of their mean size.", "parts_in_r²SCAN_eV": {"initial_state": -2.3, "screening": -0.55}, "alignment_and_images_included_in_r²SCAN_eV": -0.26, "reference_sites_in_r²SCAN": [{"neighbours": "6 O at 1.97 to 2.12 Å", "Bader_charge_e": 2.6}]}, {"line": "Zr 3d", "atom": "Zr2", "which": "the defect's own Zr", "neighbours_in_r²SCAN": "6 O at 2.08 to 2.19 Å and 1 Hf at 2.60 Å", "Bader_charge_in_r²SCAN_e": 2.02, "against": "the line of Zr_Al(+1) in the same crystal", "note": "With the hole the far atoms feel only part of the charge that they do of a hole in the perfect crystal (68% in r²SCAN, 68% in HSE06 and 70% in PBEsol). So some charge may have fallen towards that hole, or another final state may lie close by, and this shift is less sure.", "shift_eV": {"r²SCAN": -3.49, "HSE06": -3.79, "PBEsol": -3.18}, "agreement_between_methods": "The three methods agree on the sign. They span 0.61 eV, or 17% of their mean size.", "parts_in_r²SCAN_eV": {"initial_state": -2.98, "screening": -0.51}, "alignment_and_images_included_in_r²SCAN_eV": -0.27, "reference_sites_in_r²SCAN": [{"neighbours": "6 O at 1.98 to 2.15 Å", "Bader_charge_e": 2.63}]}, {"line": "O 1s", "atom": "O10", "which": "the O whose bonds the defect changes most, or one of several such, which is on or near a site of its own, 2.1 Å from the nearest part of the defect", "neighbours_in_r²SCAN": "2 Al at 1.83 to 1.84 Å, 1 Hf at 2.15 Å and 1 Zr at 2.19 Å", "Bader_charge_in_r²SCAN_e": -1.54, "against": "the line of O in the perfect crystal", "shift_eV": {"r²SCAN": -0.4, "HSE06": -0.36, "PBEsol": -0.35}, "agreement_between_methods": "The three methods agree on the sign. They span 0.05 eV, or 14% of their mean size.", "parts_in_r²SCAN_eV": {"initial_state": -0.03, "screening": -0.37}, "alignment_and_images_included_in_r²SCAN_eV": 0.17, "reference_sites_in_r²SCAN": [{"neighbours": "4 Al at 1.86 to 1.97 Å", "Bader_charge_e": -1.67}]}], "structure_in_r²SCAN": {"shape": "One Hf lies on a 6-fold site of Al, with 6 O at 2.06 to 2.15 Å and 1 Zr at 2.60 Å. One Zr lies on a 6-fold site of Al, with 6 O at 2.08 to 2.19 Å and 1 Hf at 2.60 Å. Those two atoms are 2.60 Å apart.", "largest_force_eV_per_Å": 0.02, "triplet_above_the_closed_shell_at_this_structure_and_k_point_eV": 0.59, "nearest_and_most_shifted_atoms": {"columns": "atom, x, y and z (Å from the defect's middle), Bader charge (e), and initial-state shift (eV; Al 2p, Hf 4f, O 1s and Zr 3d) from its own site in the perfect crystal, or for one of the defect's own atoms from its reference", "rows": ["Hf1 0.000 0.000 1.302 +2.13 -2.30", "Zr2 0.000 0.000 -1.302 +2.02 -2.98", "O3 -0.806 1.659 2.211 -1.59 +0.00", "O4 1.840 -0.131 2.211 -1.59 +0.00", "O5 -1.033 -1.527 2.211 -1.59 +0.00", "O6 -1.050 1.555 -2.188 -1.60 -0.13", "O7 1.872 0.131 -2.189 -1.60 -0.13", "O8 -0.822 -1.687 -2.189 -1.60 -0.13", "O9 -1.733 0.009 0.030 -1.54 -0.03", "O10 0.859 -1.505 0.030 -1.54 -0.03", "O11 0.874 1.497 0.029 -1.54 -0.03", "Al12 0.007 2.872 0.872 +2.51 -0.01", "Al13 2.483 -1.442 0.872 +2.51 -0.01", "Al14 -2.491 -1.429 0.872 +2.51 -0.01", "Al15 2.487 1.435 -0.844 +2.51 -0.01", "Al16 -0.002 -2.871 -0.844 +2.51 -0.01", "O17 0.922 1.372 4.333 -1.68 +0.07", "O18 0.727 -1.485 4.333 -1.68 +0.07", "O19 0.725 4.019 -4.326 -1.67 +0.08", "O20 -3.843 -1.381 -4.326 -1.67 +0.08", "O21 3.118 -2.637 -4.327 -1.67 +0.08"]}, "references": {"Hf_Al(+1)": "One Hf lies on a 6-fold site of Al, with 6 O at 1.97 to 2.12 Å.", "Zr_Al(+1)": "One Zr lies on a 6-fold site of Al, with 6 O at 1.98 to 2.15 Å."}, "primitive_cell_Å": ["-4.7596 0.0000 0.0000", "2.3798 -4.1219 0.0000", "-2.3798 1.3740 4.3321"], "supercell_matrix": [[-2, -3, -1], [0, 2, -1], [3, 0, -1]], "nearest_image_Å": 12.7}, "run_times": ["r²SCAN relaxation in VASP, with core levels and a triplet's single point, 3 runs (190 atoms): 558 to 839 s each on 16 vCPUs (AMD EPYC).", "r²SCAN relaxation of the perfect cell in VASP, with core levels and Bader charges (190 atoms): 284 s on 16 vCPUs (AMD EPYC).", "r²SCAN single point in VASP, and its Bader charges in critic2, 4 runs (190 atoms): 164 to 267 s each on 16 vCPUs (AMD EPYC, Intel Xeon).", "r²SCAN single points without a core hole and with each, in VASP, from a semilocal warm-up, 4 runs (190 atoms): 305 to 742 s each on 16 vCPUs (AMD EPYC, Intel Xeon).", "HSE06 single point without a core hole, in VASP, from a semilocal warm-up, 4 runs (190 atoms): 919 to 1,500 s each on 16 vCPUs (AMD EPYC, Intel Xeon).", "HSE06 single point with a core hole, in VASP, from a semilocal warm-up, 6 runs (190 atoms): 904 to 1,509 s each on 16 vCPUs (AMD EPYC, Intel Xeon).", "PBEsol single points without a core hole and with each, in VASP, from a semilocal warm-up, 4 runs (190 atoms): 247 to 495 s each on 16 vCPUs (AMD EPYC, Intel Xeon).", "PBEsol single point without a core hole, in VASP, from a semilocal warm-up (190 atoms): 63 s on 16 vCPUs (Intel Xeon)."]}